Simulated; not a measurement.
{"formula": "Ti3Ir4Zn", "space_group": "Pmma", "property": "electric field gradients and quadrupole couplings", "method": {"name": "r²SCAN", "program": "dft", "known_error": "These runs use's own PAW data, which differ from the ground state's."}, "notes": ["The gradients are for atoms at rest. Vzz is the tensor's principal value of largest size. A coupling is the size of eQVzz/h, for the isotope's tabulated quadrupole moment Q (Stone, IAEA, INDC(NDS)-0833, 2021). A site's number counts its element's sites in the structure's order.", "Spin–orbit coupling is left out, which can move the gradients at and beside Ir. In our tests it moved some heavy elements' by next to nothing, and Bi's in Bi₂Se₃ by over half."], "caution": "Some of these results are doubtful; see the notes after them.", "structure": {"cell": {"a": 8.871, "b": 5.883, "c": 4.46}, "sites": [["Ti", "2a", 0, 0, 0], ["Ti", "2e", 0.25, 0, 0.4573], ["Ti", "2f", 0.25, 0.5, 0.4413], ["Ir", "4h", 0, 0.2471, 0.5], ["Ir", "4k", 0.25, 0.2506, 0.9441], ["Zn", "2b", 0, 0.5, 0]], "relaxed_in": "r²SCAN", "starting_structure": "a calculated one from the Alexandria database"}, "values": {"sites": {"Ti1": {"Vzz_1e21_V_per_m2": 1.86, "asymmetry": 0.26, "isotope": "49Ti", "quadrupole_coupling_size_MHz": 11.1, "highest_NQR_line_MHz": 2.36}, "Ti2": {"Vzz_1e21_V_per_m2": -0.35, "asymmetry": 0.19, "isotope": "49Ti", "quadrupole_coupling_size_MHz": 2.08, "highest_NQR_line_MHz": 0.443}, "Ti3": {"Vzz_1e21_V_per_m2": -1.44, "asymmetry": 0.37, "isotope": "49Ti", "quadrupole_coupling_size_MHz": 8.58, "highest_NQR_line_MHz": 1.81}, "Ir1": {"Vzz_1e21_V_per_m2": 11.9, "asymmetry": 0.85, "Vzz_axis": "at 40° to its shortest bond (to Ti)", "isotope": "191Ir", "quadrupole_coupling_size_MHz": 234, "highest_NQR_line_MHz": 130}, "Ir2": {"Vzz_1e21_V_per_m2": 9.71, "asymmetry": 0.89, "Vzz_axis": "at 23° to its shortest bond (to Ti)", "isotope": "191Ir", "quadrupole_coupling_size_MHz": 192, "highest_NQR_line_MHz": 108}, "Zn": {"Vzz_1e21_V_per_m2": -1.2, "asymmetry": 0.24, "isotope": "67Zn", "quadrupole_coupling_size_MHz": 3.55, "highest_NQR_line_MHz": 1.05}}}, "ground_state": {"method": "r²SCAN", "program": "dft", "energy_above_hull_meV_per_atom": 57, "magnetic_order": "none"}, "notes_on_the_results": {"notes": ["By Löwdin's projections in the DFT code, Ir1's d orbitals hold 8.09 electrons, and dxy + dx²−y² − (dxz + dyz)/2 − dz² is −0.01, with z along the axis of Vzz; Ir2's d orbitals hold 8.09 electrons, and dxy + dx²−y² − (dxz + dyz)/2 − dz² is +0.05, with z along the axis of Vzz. These counts move charge from anions to cations, so they compare only between sites with like neighbours, and to about 0.03 electron. A positive imbalance makes Vzz more positive, but uneven p orbitals, which aren't counted, often outweigh it.", "The gradient at Ir1 and Ir2 is less sure than the known error says.", "At Ti1, Ti2, Ti3 and Zn, a coarser mesh of k-points may change the gradient by up to a quarter, or by 0.04 × 10²¹ V/m² where it is small.", "Where the asymmetry is near 1, Vzz's sign and axis say little."]}, "run_times": {"this_property": ["r²SCAN single point with electric field gradients (16 atoms, 800 k-points): 3.0 min on 4 vCPUs (Intel Xeon).", "r²SCAN single point with electric field gradients on a coarser k-mesh as a check (16 atoms, 378 k-points): 68 s on 4 vCPUs (Intel Xeon).", "r²SCAN single point (16 atoms, 378 k-points): 29 s on 16 vCPUs (AMD EPYC).", "Together these used 24 vCPU-minutes."]}}